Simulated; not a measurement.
{"formula": "LaBiO3", "space_group": "R-3", "property": "Seebeck coefficient against doping and temperature", "of": {"carriers": "holes"}, "method": {"name": "Boltzmann equation at a constant relaxation time, on HSE06's bands with spin–orbit coupling, as our own script fitted them to its levels and r²SCAN's", "program": "The DFT code and BoltzTraP2 26.3.1", "known_error": "In our only tests with gaps over 1 eV in r²SCAN, on three oxides and TiCoSb, whose gaps reach 2.2 eV, it fell short of all 14 measured coefficients, typically by a third."}, "notes": ["BoltzTraP2 interpolated the bands from 183 k-points that symmetry leaves distinct, and misses further points near the edges by about 1 meV.", "Each mass is that of one parabolic band with as many holes and the same conductivity or Seebeck coefficient.", "The values without an axis are for grains of all orientations side by side.", "While one sign of carrier conducts, the coefficient depends on how the relaxation time changes with energy, and not on its length. The second set of values has scattering in proportion to the density of states, which in doped crystals missed measurements by more, nearly always falling short, and sometimes had the wrong sign.", "Doping only moves the Fermi level in the static crystal's bands, which is crude at 10²¹ per cm³. Phonon drag and polarons are left out, and whether the crystal can be so doped or so heated isn't calculated.", "The remaining notes are on the crystal's structure and ground state.", "With spin–orbit coupling a gap in r²SCAN is usually too narrow, so it needn't be nearer the real one than the gap without."], "caution": "Some of these results are doubtful; see the notes after them.", "values": {"net_doping_per_cm3": [1e+18, 1e+19, 1e+20, 1e+21], "seebeck_coefficient_microvolt_per_K": {"300 K": [673, 475, 281, 112], "600 K": [762, 563, 366, 176], "900 K": [804, 605, 407, 211]}, "seebeck_coefficient_with_scattering_by_density_of_states_microvolt_per_K": {"300 K": [602, 404, 212, 55], "600 K": [705, 506, 310, 127], "900 K": [770, 572, 374, 187]}, "seebeck_coefficient_by_axis_microvolt_per_K": {"a": {"300 K": [670, 472, 277, 104], "600 K": [751, 552, 355, 163], "900 K": [790, 592, 393, 197]}, "c": {"300 K": [777, 581, 403, 286], "600 K": [886, 688, 489, 283], "900 K": [893, 694, 495, 292]}}, "conductivity_over_relaxation_time_1e18_per_ohm_m_s": {"300 K": [0.0092, 0.092, 0.89, 6.9], "600 K": [0.0058, 0.058, 0.57, 5.0], "900 K": [0.0042, 0.042, 0.42, 3.8]}, "conductivity_over_relaxation_time_by_axis_1e18_per_ohm_m_s": {"a": {"300 K": [0.013, 0.13, 1.3, 9.9], "600 K": [0.008, 0.08, 0.79, 6.6], "900 K": [0.0055, 0.055, 0.55, 4.8]}, "c": {"300 K": [0.00073, 0.0073, 0.072, 0.97], "600 K": [0.0014, 0.014, 0.14, 1.6], "900 K": [0.0017, 0.017, 0.17, 1.8]}}, "fermi_level_below_the_valence_band_top_eV": {"300 K": [-0.14, -0.08, -0.02, 0.06], "600 K": [-0.35, -0.23, -0.11, 0.02], "900 K": [-0.58, -0.4, -0.22, -0.03]}, "conductivity_mass_in_electron_masses": {"300 K": [3.1, 3.1, 3.2, 4.1], "600 K": [4.8, 4.8, 4.9, 5.7], "900 K": [6.6, 6.6, 6.7, 7.4]}, "seebeck_mass_in_electron_masses": {"300 K": [4.0, 4.0, 4.0, 4.1], "600 K": [4.0, 4.0, 4.0, 3.9], "900 K": [3.7, 3.7, 3.7, 3.5]}, "highest_power_factor_over_relaxation_time_1e10_W_per_m_K2_s": {"300 K": 9.7, "600 K": 15, "900 K": 17}, "doping_at_that_power_factor_per_cm3": {"300 K": 5e+20, "600 K": 9e+20, "900 K": 1e+21}, "seebeck_coefficient_at_that_power_factor_microvolt_per_K": {"300 K": 162, "600 K": 182, "900 K": 211}, "gap_of_these_bands_eV": 3.93}, "structure": {"cell": {"a": 6.328, "c": 14.963}, "sites": [["La", "6c", 0, 0, 0.1304], ["Bi", "6c", 0, 0, 0.3525], ["O", "18f", 0.0354, 0.2782, 0.7429]], "relaxed_in": "r²SCAN", "starting_structure": "a calculated one from the Alexandria database"}, "ground_state": {"method": "r²SCAN", "program": "dft", "energy_above_hull_meV_per_atom": 84, "magnetic_order": "none"}, "notes_on_the_results": {"notes": ["The bands are r²SCAN's, corrected by a fit to HSE06's own levels at 44 k-points. Near the edges the fit misses a point that is left out of it by about 1 meV, on average.", "The bands have a gap of 3.93 eV, against a gap of 3.16 eV in r²SCAN with spin–orbit coupling. HSE06 places f bands only roughly, so these results would be unreliable if the narrow f bands of La lay near a band edge, which this calculation doesn't tell.", "Within 0.3 eV of their top, the valence bands have maxima at the zone-boundary point k = (0, 0, 1.5) (one valley) and at the zone-boundary point k = (0, 0, 1.5) (one valley, 0.21 eV lower). Here k is in the reciprocal axes of the conventional cell. Valleys with a barrier of under 15 meV between them count as one.", "The highest power factor is sought among the dopings of 10¹⁷ to 10²¹ per cm³ that give the coefficient the carriers' own sign, and leave the Fermi level within 0.5 eV of the gap. At 900 K it is still rising at one of those limits.", "The remaining notes are on the crystal's structure and ground state.", "Another structure of this formula, one built by analogy with a form of LaAsO₃, in space group P2_1/m, lies 5 meV per atom below the crystal.", "Without spin–orbit coupling, a wide gap in r²SCAN of an oxide of Bi is typically within about 10% of the measured edge of absorption."]}, "run_times": {"this_property": ["r²SCAN+SOC single point with band energies, 5 runs (10 atoms, 4×4×4 k-mesh): from 8 s (bands at 6 k-points) to 23 s (bands at 120 k-points) on 16 vCPUs (AMD EPYC), summing to 67 s.", "Gaussian-process model of a hybrid's correction to the bands, 3 runs: 1 to 2 s each on 4 vCPUs (AMD EPYC), summing to 5 s.", "HSE06+SOC single point with band energies, 2 runs (10 atoms, 3×3×3 k-mesh, light settings): 88 s (bands at 21 k-points) and 98 s (bands at 17 k-points) on 16 vCPUs (AMD EPYC).", "BoltzTraP2, band interpolation and Boltzmann transport (10 atoms, 6 bands, 183 irreducible k-points): 6 s on 4 vCPUs (AMD EPYC).", "BoltzTraP2, band interpolation and search for valleys (10 atoms, 6 bands, 183 irreducible k-points): 3 s on 4 vCPUs (AMD EPYC).", "Together these used 68 vCPU-minutes."]}}